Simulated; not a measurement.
{"formula": "KLiCdO2", "space_group": "C2/m", "property": "Bader charges", "method": {"name": "r²SCAN, with Bader's analysis of the density", "program": "our DFT code", "known_error": "In our tests on over 100 crystals, our DFT code's and VASP's mean charges of an element differed by 0.01 e in the median, and by about 0.3 e at most, in perchlorates, where our DFT code's match a calculation with all the electrons."}, "notes": ["Sites are numbered by element in the order of the structure's list, and are given only where an element's atoms differ by 0.05 e or more.", "A Bader charge is not an oxidation state: in a salt it's usually smaller, and in an alloy it also counts how the atoms share the space.", "Our own script averages the atoms' charges, and gives any maximum of the density on a bond between two like atoms of a non-metal or metalloid to those atoms.", "The remaining notes are on the crystal's structure and ground state.", "The gap of an oxide of Zn, Cd, In or tetravalent Sn in r²SCAN is often half the real one."], "values": {"mean_charges_e": {"K": 0.81, "Li": 0.88, "Cd": 1.06, "O": -1.37}, "charges_of_unlike_sites_e": {"O1": -1.32, "O2": -1.42}, "mean_basin_volumes_Å3": {"K": 19.8, "Li": 3.0, "Cd": 19.4, "O": 17.0}}, "structure": {"cell": {"a": 11.49, "b": 3.56, "c": 7.582, "beta": 100.35}, "sites": [["K", "4i", 0.1753, 0, 0.1541], ["Li", "4i", 0.1879, 0, 0.5511], ["Cd", "4i", 0.4568, 0, 0.3055], ["O", "4i", 0.1385, 0, 0.8], ["O", "4i", 0.3601, 0, 0.5615]], "relaxed_in": "r²SCAN", "starting_structure": "a calculated one from the Alexandria database"}, "ground_state": {"method": "r²SCAN", "program": "our DFT code", "energy_above_hull_meV_per_atom": 0, "magnetic_order": "none"}, "run_times": {"this_property": ["Our DFT code, r²SCAN single point with Bader charges (10 atoms, 240 k-points): 25 s on 4 vCPUs (Intel Xeon)."]}}